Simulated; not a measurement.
{"formula": "Y3ZnN", "space_group": "Pnma", "property": "electric field gradients and quadrupole couplings", "method": {"name": "r²SCAN", "program": "dft", "known_error": "In our tests on 74 crystals, 83 quadrupole couplings of various elements lay typically 10% from the measured ones, and within 25% four times in five, though small ones can be far off."}, "notes": ["The gradients are for atoms at rest. Vzz is the tensor's principal value of largest size. A coupling is the size of eQVzz/h, for the isotope's tabulated quadrupole moment Q (Stone, IAEA, INDC(NDS)-0833, 2021). A site's number counts its element's sites in the structure's order."], "caution": "Some of these results are doubtful; see the notes after them.", "values": {"sites": {"Y1": {"Vzz_1e21_V_per_m2": -10.9, "asymmetry": 0.17}, "Y2": {"Vzz_1e21_V_per_m2": -13.7, "asymmetry": 0.31}, "Zn": {"Vzz_1e21_V_per_m2": 1.59, "asymmetry": 1.0, "isotope": "67Zn", "quadrupole_coupling_size_MHz": 4.68, "highest_NQR_line_MHz": 1.24}, "N": {"Vzz_1e21_V_per_m2": -0.5, "asymmetry": 0.55, "Vzz_axis": "at 44° to its shortest bond (to Y)", "isotope": "14N", "quadrupole_coupling_size_MHz": 0.249, "highest_NQR_line_MHz": 0.221}}}, "structure": {"cell": {"a": 6.754, "b": 9.478, "c": 6.641}, "sites": [["Y", "4c", 0.0068, 0.25, 0.0819], ["Y", "8d", 0.2365, 0.041, 0.7358], ["Zn", "4c", 0.4854, 0.25, 0.9876], ["N", "4a", 0, 0, 0]], "relaxed_in": "r²SCAN", "starting_structure": "a calculated one from the Alexandria database"}, "ground_state": {"method": "r²SCAN", "program": "dft", "energy_above_hull_meV_per_atom": 0, "magnetic_order": "none"}, "notes_on_the_results": {"notes": ["By Löwdin's projections, N's p orbital along the axis of Vzz holds 1.44 electrons, and the two across it 1.42 each on average. These counts move charge from anions to cations, so they compare only between sites with like neighbours, and to about 0.03 electron. In our tests an imbalance of under 0.2 electron followed the gradient poorly.", "At Y1, Y2 and Zn, a coarser mesh of k-points may change the gradient by up to a quarter, or by 0.04 × 10²¹ V/m² where it is small.", "Where the asymmetry is near 1, Vzz's sign and axis say little.", "The remaining notes are on the crystal's structure and ground state.", "The ground state's bands, in r²SCAN, touch or overlap only slightly, and that functional can close a real gap."]}, "run_times": {"this_property": ["r²SCAN single point with electric field gradients, 2 runs (20 atoms): 14 s (216 k-points) and 20 s (480 k-points) on 16 vCPUs (AMD EPYC).", "r²SCAN single point (20 atoms, 216 k-points): 23 s on 16 vCPUs (AMD EPYC).", "Together these used 15 vCPU-minutes."]}}